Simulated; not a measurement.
{"formula": "BaGeO3", "space_group": "P2_12_12_1", "property": "point defect", "of": {"defect": "Mn on Ge's site"}, "method": {"name": "r²SCAN supercell at one k-point, searched from several starting structures in PBEsol, corrected for its size, and set against HSE06's band edges", "program": "VASP 6.6.1, with our DFT code for the band edges and the permittivity, and pydefect 0.10.1 for the correction", "known_error": "Twenty-nine levels of Ti to Cu, nearly all in tetrahedral semiconductors, were 0.2 eV from measured ones on average, but both in gaps of over 3.5 eV were 0.8 too high; formation energies were 0.5 eV off for Schottky and Frenkel pairs, nearly all in halides, and a like calculation of neutral oxygen vacancies was 0.8 eV off."}, "notes": ["Charges from +3 to −3 were calculated, in a supercell of 80 atoms whose images lie 10.9 Å apart. There, at one mean-value k-point, away from Γ, VASP relaxed 39 defect structures with PBEsol, and then, with r²SCAN, the best at each charge that the defect held. A relaxation stops, often at its first step in the second functional, once it is predicted to gain under 4 meV more in the first or 8 meV in the second, and that gain is counted. One that runs out of steps may have up to 50 meV left. The size correction (after Kumagai and Oba) uses a static permittivity of 10.2 to 11.7 by axis.", "Where Mn has a partly filled d or f shell, its levels are less sure, since r²SCAN misplaces such a shell.", "Only the nearest neighbours are listed, so longer bonds may be left out.", "The remaining notes are on the crystal's structure and ground state.", "A real form can lie above another if it is made at high pressure or temperature. DFT can also misrank two forms, as r²SCAN puts rutile above anatase, and hcp Co above bcc.", "The gap in r²SCAN is typically 20 to 30% too narrow, by our tests."], "caution": "Some of these results are doubtful; see the notes after them.", "values": {"stable_charges": null, "transition_levels": null}, "structure": {"cell": {"a": 4.625, "b": 5.735, "c": 12.875}, "sites": [["Ba", "4a", 0.2237, 0.1828, 0.3606], ["Ge", "4a", 0.1742, 0.8074, 0.5762], ["O", "4a", 0.2099, 0.2865, 0.9492], ["O", "4a", 0.2368, 0.1026, 0.5884], ["O", "4a", 0.2443, 0.6156, 0.6757]], "relaxed_in": "r²SCAN", "starting_structure": "a calculated one from the Materials Project"}, "ground_state": {"method": "r²SCAN", "program": "our DFT code", "energy_above_hull_meV_per_atom": 15, "magnetic_order": "none"}, "notes_on_the_results": {"notes": ["The band edges are HSE06's, by our DFT code, 5.5 eV apart. Aligned by the mean electrostatic potential, HSE06's valence-band top lies 0.80 eV below r²SCAN's, and its conduction-band bottom 0.34 eV above r²SCAN's, whose gap is 4.35 eV with the supercell's settings. Unless it is said below, a deep level stays put while those edges move, so its depth changes by that edge's shift.", "The defect's levels aren't settled, since at a charge of +3 a run didn't finish or didn't settle.", "The study goes on without counting those runs of the defect, so none of the numbers below is settled. That leaves no calculated state at a charge of +3, though one there may be stable. It may lie far lower, so any formation energy below may be far too high, and any charge beyond those that were calculated is a guess. As the Fermi level rises through the gap, the defect's charge goes from +2 to +1, then 0, then −1, then −2. (+2/+1) lies 0.55 eV above the valence-band top and 4.94 eV below the conduction-band bottom. (+1/0) lies 2.70 eV above the valence-band top and 2.79 eV below the conduction-band bottom. (0/−1) lies 3.59 eV above the valence-band top and 1.89 eV below the conduction-band bottom. (−1/−2) lies 4.57 eV above the valence-band top and 0.92 eV below the conduction-band bottom.", "At a charge of +2, with one unpaired electron and 81% of the atoms' spin on one Mn, it has 4 O at 1.61 to 1.70 Å, where Ge had 4 O at 1.72 to 1.81 Å. At a charge of +1, with two unpaired electrons and 91% of the atoms' spin on one Mn, it has 4 O at 1.65 to 1.76 Å, where Ge had 4 O at 1.72 to 1.81 Å. At a charge of 0, with three unpaired electrons and 93% of the atoms' spin on one Mn, it has 4 O at 1.71 to 1.88 Å, where Ge had 4 O at 1.72 to 1.81 Å. At a charge of −1, with four unpaired electrons and 94% of the atoms' spin on one Mn, it has 4 O at 1.80 to 2.02 Å, where Ge had 4 O at 1.72 to 1.81 Å. At a charge of −2, with five unpaired electrons and 93% of the atoms' spin on one Mn, it has 4 O at 1.92 to 2.13 Å, where Ge had 4 O at 1.72 to 1.81 Å.", "Formation energy, not settled: 1.19 eV with the Fermi level in mid-gap (−2.06 eV at the valence-band top and −1.63 eV at the conduction-band bottom), under the conditions of growth that favour the defect most, with chemical potentials, counted from the elements at 0 K, of −4.32 eV for Mn and −3.65 eV for Ge, in equilibrium with solid BaMnO₃ from the Materials Project. Where the energy is below zero, the defect would form until it had moved the Fermi level.", "At a charge of +1 the defect can capture an electron from the conduction-band bottom, which frees 2.79 eV. Its luminescence isn't settled, since its levels aren't, so these numbers are only for information. The atoms then move, by 3.4 amu^½ Å in mass-weighted distance, and give 1.42 eV to phonons, so the emission peaks at 1.37 eV. Of that relaxation, 0.42 eV is the correction for the cell's size, mostly for the ions' polarisation beyond it. The motion and its forces are only those within the cell. By the forces that set off that motion, the phonons' mean energy is 80 meV, and so the Huang–Rhys factor is 18. That makes the band 0.80 eV wide at half its height in the cold, and 0.83 eV at 300 K. The two states' parabolas cross 0.33 eV up, which is the classical barrier to capture without light. Any error in HSE06's gap passes into these energies.", "The remaining notes are on the crystal's structure and ground state.", "The crystal lies 15 meV per atom above another structure of this formula, one from OQMD in space group C2/c."]}, "run_times": {"this_property": ["Our DFT code, r²SCAN single point (20 atoms, 24 k-points): 19 s on 4 vCPUs (Intel Xeon 6975P-C).", "Our DFT code, HSE06 single point with band energies (20 atoms, 18 k-points, bands at 2 k-points): 2.7 min on 16 vCPUs (Intel Xeon).", "Our DFT code, r²SCAN single point with band energies (20 atoms, 64 k-points, bands at 4 k-points): 25 s on 4 vCPUs (Intel Xeon 6975P-C).", "Our DFT code, r²SCAN DFPT Γ-point phonons, permittivity and Born charges with their ground state (20 atoms, 24 k-points, further k-points of its own for the field's response): 7.3 min on 4 vCPUs (Intel Xeon Platinum 8259CL).", "pydefect, finite-size charge corrections, 40 runs: 1 to 4 s each on 4 vCPUs, summing to 96 s.", "Its runs, timed or not, include those on the perfect crystal, and any on an element, but not those behind its hull of competing phases."]}}